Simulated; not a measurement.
{"formula": "Cs3Sb2I6Br3", "space_group": "P-3m1", "property": "electric field gradients and quadrupole couplings", "method": {"name": "r²SCAN+rVV10", "program": "dft", "known_error": "In our tests on 74 crystals, 83 quadrupole couplings of various elements lay typically 10% from the measured ones, and within 25% four times in five, though small ones can be far off."}, "notes": ["The gradients are for atoms at rest. Vzz is the tensor's principal value of largest size. A coupling is the size of eQVzz/h, for the isotope's tabulated quadrupole moment Q (Stone, IAEA, INDC(NDS)-0833, 2021). A site's number counts its element's sites in the structure's order.", "Spin–orbit coupling is left out, which can move the gradients at and beside Sb and I. In our tests it moved some heavy elements' by next to nothing, and Bi's in Bi₂Se₃ by over half.", "The remaining notes are on the crystal's structure and ground state.", "The gap of a halide in r²SCAN+rVV10 is typically 25 to 35% too narrow, by our tests.", "With spin–orbit coupling a gap in r²SCAN+rVV10 is usually too narrow, so it needn't be nearer the real one than the gap without."], "values": {"sites": {"Cs1": {"Vzz_1e21_V_per_m2": -1.61, "asymmetry": 0.0, "isotope": "133Cs", "quadrupole_coupling_size_MHz": 0.133, "highest_NQR_line_MHz": 0.029}, "Cs2": {"Vzz_1e21_V_per_m2": 0.68, "asymmetry": 0.0, "isotope": "133Cs", "quadrupole_coupling_size_MHz": 0.057, "highest_NQR_line_MHz": 0.012}, "Sb": {"Vzz_1e21_V_per_m2": -3.5, "asymmetry": 0.0, "isotope": "121Sb", "quadrupole_coupling_size_MHz": 46.0, "highest_NQR_line_MHz": 13.8}, "I": {"Vzz_1e21_V_per_m2": 51.2, "asymmetry": 0.01, "isotope": "127I", "quadrupole_coupling_size_MHz": 852, "highest_NQR_line_MHz": 255}, "Br": {"Vzz_1e21_V_per_m2": 27.7, "asymmetry": 0.01, "Vzz_axis": "towards a neighbouring Sb", "isotope": "79Br", "quadrupole_coupling_size_MHz": 207, "highest_NQR_line_MHz": 103}}}, "structure": {"cell": {"a": 8.232, "c": 10.05}, "sites": [["Cs", "1a", 0, 0, 0], ["Cs", "2d", "1/3", "2/3", 0.3143], ["Sb", "2d", "1/3", "2/3", 0.8245], ["I", "6i", 0.165, 0.835, 0.6673], ["Br", "3e", 0.5, 0, 0]], "relaxed_in": "r²SCAN+rVV10", "starting_structure": "a calculated one, made by putting other elements into a structure from the Materials Project or the Crystallography Open Database and relaxing it with the learned potential PET-OMat"}, "ground_state": {"method": "r²SCAN+rVV10", "program": "dft", "energy_above_hull_meV_per_atom": 4, "magnetic_order": "none"}, "notes_on_the_results": {"notes": ["Among the atoms of Br, Vzz lies along 3 different directions.", "By Löwdin's projections, Br's p orbital along the axis of Vzz holds 1.63 electrons, and the two across it 1.90 each on average. These counts move charge from anions to cations, so they compare only between sites with like neighbours, and to about 0.03 electron. In our tests such counts followed large changes of a gradient, but not always those of about 10%."]}, "run_times": {"this_property": ["r²SCAN+rVV10 single point with electric field gradients (14 atoms, 100 k-points): 15 s on 16 vCPUs (Intel Xeon).", "r²SCAN+rVV10 single point (14 atoms, 100 k-points): 10 s on 16 vCPUs (AMD EPYC).", "Together these used 6.7 vCPU-minutes."]}}